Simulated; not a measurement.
{"formula": "Ce2Ru2Sn", "space_group": "Cmmm", "property": "orbital make-up of the electronic states", "method": {"name": "r²SCAN, with Löwdin's projections of the states", "program": "our DFT code", "known_error": "In our tests on 61 crystals, our DFT code and VASP agreed within 0.05 eV on a centre and 1 point on a share nine times in ten, but another choice of orbitals often changes a share by 10 to 60% of itself, and typically moves a centre by 0.1 eV, or by 0.3 for an early metal's d and 0.7 for a metal's p."}, "notes": ["Our DFT code projects the states on free atoms' orbitals, made orthogonal by Löwdin's method, and our own script averages over energy, so counts and shares are approximate.", "A shell's centre is the mean energy of the middle 80% of its filled states, over all its element's atoms, and its marks are the means around their 10% and 90% points. Its count includes its share of the bonds, so a formally empty shell has one too.", "Energies are from the Fermi level, and states are counted down to −12 eV, or −17 for Ce 5d, Sn 5s and Sn 5p. A shell may have gaps between its marks, so its centre is a mean and needn't be a level. Weight in a distant band can pull a mark far out, and the centre too.", "Densities of states are of both spins, and are converged to about 5%, except beside narrow peaks and in dips. Those at the Fermi level are averaged over about 0.1 eV, so beside a steep edge they take in its tail.", "The rest of the states lies in shells that aren't named, such as most elements' outer s, or in no orbital, as between the atoms. Most metals' empty p shells aren't projected on, so their neighbours' counts and shares take in part of that weight.", "The d shell of Ce is wide enough to take in part of the neighbours' states, so its weight in the filled states and at the Fermi level can be too high.", "These states are calculated without spin–orbit coupling, which would split Ce 4f and Sn 5p.", "The remaining notes are on the crystal's structure and ground state.", "r²SCAN leaves the 4f electron of trivalent Ce at the Fermi level, which can make an insulator a metal. A partly filled 4f shell has several states in r²SCAN, and a calculation can end in one that is up to 0.1 eV per atom above the lowest."], "values": {"filled_shells": {"Ce 5d": {"electrons_per_atom": 2.4, "centre_eV": -2.48, "lower_mark_eV": -4.5, "upper_mark_eV": -0.5}, "Ce 4f": {"electrons_per_atom": 1.1, "centre_eV": -1.18, "lower_mark_eV": -2.7, "upper_mark_eV": -0.2}, "Ru 4d": {"electrons_per_atom": 7.3, "centre_eV": -2.27, "lower_mark_eV": -3.5, "upper_mark_eV": -0.9}, "Sn 5s": {"electrons_per_atom": 1.4, "centre_eV": -7.46, "lower_mark_eV": -8.3, "upper_mark_eV": -4.2}, "Sn 5p": {"electrons_per_atom": 2.5, "centre_eV": -2.26, "lower_mark_eV": -3.8, "upper_mark_eV": -0.4}}, "states_at_the_fermi_level_per_eV_per_atom": 0.7, "mean_states_per_eV_per_atom_in_ranges_from_the_fermi_level": {"−1.5 to 0 eV": 1.02, "−0.3 to 0 eV": 0.88, "0 to 0.3 eV": 0.68, "0 to 1.5 eV": 3.71}, "shares_at_the_fermi_level_percent": {"Ce 4f": 37, "Ce 5d": 27, "Ru 4d": 15, "Sn 5p": 11, "the rest": 10}, "states_at_the_fermi_level_per_eV_per_atom_of_its_element": {"Ce 5d": 0.47, "Ce 4f": 0.65, "Ru 4d": 0.26, "Sn 5s": 0.008, "Sn 5p": 0.37}}, "structure": {"cell": {"a": 3.808, "b": 15.45, "c": 3.742}, "sites": [["Ce", "4i", 0, 0.1457, 0], ["Ru", "4j", 0, 0.3244, 0.5], ["Sn", "2c", 0.5, 0, 0.5]], "relaxed_in": "r²SCAN", "starting_structure": "a calculated one from the Alexandria database"}, "ground_state": {"method": "r²SCAN", "program": "our DFT code", "energy_above_hull_meV_per_atom": 64, "magnetic_order": "none"}, "notes_on_the_results": {"notes": ["Within 1.5 eV of the Fermi level the density of states, per eV and atom and averaged over about 0.1 eV, is highest (8.94) at +0.85 eV. It stays above half of that from +0.63 to +1.18 eV. Within 1.5 eV of the Fermi level it is lowest (0.66) at +0.05 eV."]}, "run_times": {"this_property": ["Our DFT code, r²SCAN single point with density of states (5 atoms, 10×10×10 k-mesh, 18×18×18 k-mesh for the density of states): 78 s on 16 vCPUs (Intel Xeon)."]}}